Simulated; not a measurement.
{"formula": "La2W2C3", "space_group": "P2_1/c", "property": "electric field gradients and quadrupole couplings", "method": {"name": "r²SCAN", "program": "dft", "known_error": "In our tests on 74 crystals, 83 quadrupole couplings of various elements lay typically 10% from the measured ones, and within 25% four times in five, though small ones can be far off."}, "notes": ["The gradients are for atoms at rest. Vzz is the tensor's principal value of largest size. A coupling is the size of eQVzz/h, for the isotope's tabulated quadrupole moment Q (Stone, IAEA, INDC(NDS)-0833, 2021). A site's number counts its element's sites in the structure's order.", "Spin–orbit coupling is left out, which can move the gradients at and beside W. In our tests it moved some heavy elements' by next to nothing, and Bi's in Bi₂Se₃ by over half.", "We haven't compared a gradient at W1 and W2 with measurement, so the known error doesn't cover it."], "caution": "Some of these results are doubtful; see the notes after them.", "structure": {"cell": {"a": 5.991, "b": 6.784, "c": 12.257, "beta": 112.89}, "sites": [["La", "4e", 0.1547, 0.2065, 0.0934], ["La", "4e", 0.233, 0.5009, 0.8675], ["W", "4e", 0.3161, 0.7403, 0.1677], ["W", "4e", 0.3324, 0.0122, 0.879], ["C", "4e", 0.0196, 0.1408, 0.851], ["C", "4e", 0.3704, 0.6879, 0.5149], ["C", "4e", 0.4708, 0.0238, 0.7428]], "relaxed_in": "r²SCAN", "starting_structure": "a guess, made by putting other elements into another crystal's structure, and relaxing or resizing it with learned potentials"}, "values": {"sites": {"La1": {"Vzz_1e21_V_per_m2": 19.0, "asymmetry": 0.82, "Vzz_axis": "at 76° to its shortest bond (to C)", "isotope": "139La", "quadrupole_coupling_size_MHz": 94.7, "highest_NQR_line_MHz": 18.8}, "La2": {"Vzz_1e21_V_per_m2": -20.3, "asymmetry": 0.42, "Vzz_axis": "towards a neighbouring C", "isotope": "139La", "quadrupole_coupling_size_MHz": 101, "highest_NQR_line_MHz": 21.2}, "W1": {"Vzz_1e21_V_per_m2": -13.7, "asymmetry": 0.6}, "W2": {"Vzz_1e21_V_per_m2": -20.0, "asymmetry": 0.77}, "C1": {"Vzz_1e21_V_per_m2": -2.49, "asymmetry": 0.15}, "C2": {"Vzz_1e21_V_per_m2": 2.04, "asymmetry": 0.9}, "C3": {"Vzz_1e21_V_per_m2": 1.89, "asymmetry": 0.79}}}, "ground_state": {"method": "r²SCAN", "program": "dft", "energy_above_hull_meV_per_atom": 0, "magnetic_order": "none"}, "notes_on_the_results": {"notes": ["At W1, W2, C1, C2 and C3, a coarser mesh of k-points may change the gradient by up to a quarter, or by 0.04 × 10²¹ V/m² where it is small.", "Where the asymmetry is near 1, Vzz's sign and axis say little."]}, "run_times": {"this_property": ["r²SCAN single point with electric field gradients, 2 runs (28 atoms): 11 s (108 k-points) and 33 s (240 k-points) on 16 vCPUs."]}}